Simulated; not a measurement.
{"formula": "Cu2InGaO4", "space_group": "P-3m1", "property": "Seebeck coefficient against doping and temperature", "of": {"carriers": "holes"}, "method": {"name": "Boltzmann equation at a constant relaxation time, on HSE06's bands with spin–orbit coupling, as our own script fitted them to its levels and r²SCAN's", "program": "The DFT code and BoltzTraP2 26.3.1", "known_error": "In our tests on 16 doped crystals with gaps under 1 eV in r²SCAN, it missed 66 measured coefficients by 20 μV/K in the median, and nine in ten by under 70. Our checks add no k-points between the lines that a note describes, so a value can occasionally be off by several times what they show, above all where many bands cross near an edge, as in a supercell."}, "notes": ["Each mass is that of one parabolic band with as many holes and the same conductivity or Seebeck coefficient.", "The values without an axis are for grains of all orientations side by side.", "While one sign of carrier conducts, the coefficient depends on how the relaxation time changes with energy, and not on its length. The second set of values has scattering in proportion to the density of states, which in doped crystals missed measurements by more, nearly always falling short, and sometimes had the wrong sign.", "Doping only moves the Fermi level in the static crystal's bands, which is crude at 10²¹ per cm³. Phonon drag and polarons are left out, and whether the crystal can be so doped or so heated isn't calculated.", "The remaining notes are on the crystal's structure and ground state.", "r²SCAN binds monovalent Cu in oxides too weakly against divalent Cu and the metal, by about 0.1 eV for each Cu atom in our test against measurement. So it makes Cu₂O unstable against CuO and Cu, though the real one is stable.", "r²SCAN puts Cu's and Ag's filled d levels too high, so such a compound's gap is typically 0.8 to 1.5 eV too narrow, and can close."], "caution": "Some of these results are doubtful; see the notes after them.", "values": {"net_doping_per_cm3": [1e+18, 1e+19, 1e+20, 1e+21], "seebeck_coefficient_microvolt_per_K": {"300 K": [783, 585, 387, 190], "600 K": [845, 647, 448, 249], "900 K": [873, 675, 476, 276]}, "seebeck_coefficient_with_scattering_by_density_of_states_microvolt_per_K": {"300 K": [772, 574, 376, 179], "600 K": [851, 653, 455, 259], "900 K": [897, 700, 502, 305]}, "seebeck_coefficient_by_axis_microvolt_per_K": {"a": {"300 K": [785, 587, 388, 192], "600 K": [847, 649, 450, 251], "900 K": [875, 677, 478, 278]}, "c": {"300 K": [766, 568, 370, 177], "600 K": [822, 623, 425, 225], "900 K": [843, 645, 446, 245]}}, "conductivity_over_relaxation_time_1e18_per_ohm_m_s": {"300 K": [0.0098, 0.098, 0.99, 10], "600 K": [0.011, 0.11, 1.1, 12], "900 K": [0.012, 0.12, 1.2, 12]}, "conductivity_over_relaxation_time_by_axis_1e18_per_ohm_m_s": {"a": {"300 K": [0.013, 0.13, 1.3, 14], "600 K": [0.016, 0.16, 1.6, 16], "900 K": [0.017, 0.17, 1.7, 17]}, "c": {"300 K": [0.0028, 0.028, 0.28, 2.8], "600 K": [0.0028, 0.028, 0.28, 2.8], "900 K": [0.0026, 0.026, 0.26, 2.6]}}, "fermi_level_below_the_valence_band_top_eV": {"300 K": [-0.17, -0.11, -0.05, 0.02], "600 K": [-0.39, -0.27, -0.15, -0.02], "900 K": [-0.61, -0.44, -0.26, -0.07]}, "conductivity_mass_in_electron_masses": {"300 K": [2.9, 2.9, 2.9, 2.7], "600 K": [2.5, 2.5, 2.5, 2.4], "900 K": [2.3, 2.3, 2.3, 2.3]}, "seebeck_mass_in_electron_masses": {"300 K": [9.4, 9.4, 9.4, 8.8], "600 K": [7.6, 7.6, 7.6, 7.3], "900 K": [6.3, 6.3, 6.3, 6.0]}, "highest_power_factor_over_relaxation_time_1e10_W_per_m_K2_s": {"300 K": 38, "600 K": 73, "900 K": 94}, "doping_at_that_power_factor_per_cm3": {"300 K": 1e+21, "600 K": 1e+21, "900 K": 1e+21}, "seebeck_coefficient_at_that_power_factor_microvolt_per_K": {"300 K": 190, "600 K": 249, "900 K": 276}, "gap_of_these_bands_eV": 1.86}, "structure": {"cell": {"a": 3.132, "c": 11.548}, "sites": [["Cu", "2d", "1/3", "2/3", 0.2584], ["In", "1a", 0, 0, 0], ["Ga", "1b", 0, 0, 0.5], ["O", "2d", "1/3", "2/3", 0.0992], ["O", "2d", "1/3", "2/3", 0.4177]], "relaxed_in": "r²SCAN", "starting_structure": "a calculated one from the Open Quantum Materials Database"}, "ground_state": {"method": "r²SCAN", "program": "dft", "energy_above_hull_meV_per_atom": 66, "magnetic_order": "none"}, "notes_on_the_results": {"notes": ["The bands are r²SCAN's, corrected by a fit to HSE06's own levels at 45 k-points. Near the edges the fit misses a point that is left out of it by about 4 meV, on average.", "The bands have a gap of 1.86 eV, against a gap of 0.80 eV in r²SCAN with spin–orbit coupling.", "Within 0.3 eV of their top, the valence bands have maxima at H (2 valleys, shared by 2 bands). Valleys with a barrier of under 15 meV between them count as one. Where two bands cross, the interpolation can make the crossing look like a valley.", "The sums count the calculated bands' states within 1.2 eV of the band edges, with BoltzTraP2's limit on the Fermi function's argument (fd._FD_XMAX) set to 60. For the second set, our script finds the mean squared velocity at each energy in bins of 0.005 meV, on up to eight randomly shifted k-meshes.", "BoltzTraP2 interpolated the bands from 408 k-points that symmetry leaves distinct, and misses further points near the edges by about 2 meV. The crystal's lattice planes lie up to 11.5 Å apart, so each k-point near a band edge was put on a line of 16 across the zone, at right angles to those planes. As a check, the sums were repeated with lines of half as many, and with a Fourier series that is smoother from one line to the next, each time with other random shifts. That changes the given tables of Seebeck coefficients and conductivities by 4% or less, with a coefficient's size taken as at least 86 μV/K and at most 500.", "The highest power factor is sought among the dopings of 10¹⁷ to 10²¹ per cm³ that give the coefficient the carriers' own sign, and leave the Fermi level within 0.5 eV of the gap. At 300, 600 and 900 K it is still rising at one of those limits."]}, "run_times": {"this_property": ["r²SCAN+SOC single point with band energies, 4 runs (8 atoms, 225 k-points): from 10 s (bands at 33 k-points) to 20 s (bands at 152 k-points) on 16 vCPUs (AMD EPYC), summing to 56 s.", "Gaussian-process model of a hybrid's correction to the bands, 3 runs: 1 to 2 s each on 4 vCPUs (AMD EPYC), summing to 4 s.", "HSE06+SOC single point with band energies, 2 runs (8 atoms, 54 k-points, light settings): 55 s (bands at 15 k-points) and 58 s (bands at 18 k-points) on 16 vCPUs (AMD EPYC).", "r²SCAN+SOC single point with band energies, 2 runs (8 atoms, 225 k-points, bands at 109 k-points): 25 s each on 16 vCPUs (Intel Xeon).", "BoltzTraP2, band interpolation and Boltzmann transport, 3 runs (8 atoms, 5 bands): from 8 s (220 irreducible k-points) to 17 s (408 irreducible k-points) on 4 vCPUs (AMD EPYC), summing to 40 s.", "BoltzTraP2, band interpolation and search for valleys (8 atoms, 5 bands, 196 irreducible k-points): 3 s on 4 vCPUs (AMD EPYC).", "Together these used 62 vCPU-minutes."]}}